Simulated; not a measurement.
{"formula": "RuB", "space_group": "Immm", "property": "orbital make-up of the electronic states", "method": {"name": "r²SCAN, with Löwdin's projections of the states", "program": "our DFT code", "known_error": "In our tests on 61 crystals, our DFT code and VASP agreed within 0.05 eV on a centre and 1 point on a share nine times in ten, but another choice of orbitals often changes a share by 10 to 60% of itself, and typically moves a centre by 0.1 eV, or by 0.3 for an early metal's d and 0.7 for a metal's p."}, "notes": ["Our DFT code projects the states on free atoms' orbitals, made orthogonal by Löwdin's method, and our own script averages over energy, so counts and shares are approximate.", "A shell's centre is the mean energy of the middle 80% of its filled states, over all its element's atoms, and its marks are the means around their 10% and 90% points. Its count includes its share of the bonds, so a formally empty shell has one too.", "Energies are from the Fermi level, and states are counted down to −12 eV, or −17 for B 2p. A shell may have gaps between its marks, so its centre is a mean and needn't be a level. Weight in a distant band can pull a mark far out, and the centre too.", "Densities of states are of both spins, and are converged to about 5%, except beside narrow peaks and in dips. Those at the Fermi level are averaged over about 0.1 eV, so beside a steep edge they take in its tail.", "The rest of the states lies in shells that aren't named, such as most elements' outer s, or in no orbital, as between the atoms. Most metals' empty p shells aren't projected on, so their neighbours' counts and shares take in part of that weight."], "values": {"filled_shells": {"Ru 4d": {"electrons_per_atom": 7.1, "centre_eV": -3.61, "lower_mark_eV": -7.0, "upper_mark_eV": -1.0}, "B 2p": {"electrons_per_atom": 2.3, "centre_eV": -5.14, "lower_mark_eV": -8.8, "upper_mark_eV": -2.6}}, "states_at_the_fermi_level_per_eV_per_atom": 0.29, "mean_states_per_eV_per_atom_in_ranges_from_the_fermi_level": {"−1.5 to 0 eV": 0.46, "−0.3 to 0 eV": 0.28, "0 to 0.3 eV": 0.31, "0 to 1.5 eV": 0.35}, "shares_at_the_fermi_level_percent": {"Ru 4d": 85, "B 2p": 8, "the rest": 6}, "states_at_the_fermi_level_per_eV_per_atom_of_its_element": {"Ru 4d": 0.5, "B 2p": 0.049}}, "structure": {"cell": {"a": 2.915, "b": 4.934, "c": 5.702}, "sites": [["Ru", "4i", 0, 0, 0.2527], ["B", "4g", 0, 0.3168, 0]], "relaxed_in": "r²SCAN", "starting_structure": "a calculated one from the Alexandria database"}, "ground_state": {"method": "r²SCAN", "program": "our DFT code", "energy_above_hull_meV_per_atom": 0, "magnetic_order": "none"}, "notes_on_the_results": {"notes": ["Within 1.5 eV of the Fermi level the density of states, per eV and atom and averaged over about 0.1 eV, is highest (0.68) at the lower end of that range. Within 1.5 eV of the Fermi level it is lowest (0.26) at +0.80 eV."]}, "run_times": {"this_property": ["Our DFT code, r²SCAN single point with density of states (4 atoms, 14×14×14 k-mesh, 25×25×25 k-mesh for the density of states): 13 s on 16 vCPUs (AMD EPYC)."]}}